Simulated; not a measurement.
{"formula": "Hg2TcCl8", "space_group": "C2/m", "property": "refractive index and optical absorption", "method": {"name": "r²SCAN+rVV10 by independent particles, moved to HSE06's gap, without excitons, local fields, phonons or spin–orbit coupling", "program": "dft", "known_error": "We have no test on magnets, and in our tests on 54 other crystals with direct gaps over 1.2 eV, it missed the refractive index measured below the gap by 3% on average."}, "notes": ["In a magnet one shift for all transitions is crude, and those within an ion's own shell, which colour many such crystals, are missing. Local fields would lower the index and the absorption most for light polarised perpendicular to its layers. In our tests on four layered semiconductors, that index less the one within the layers was 0.2 to 0.6 too high, so a large birefringence may be half the real one, and a small one many times too small or of the wrong sign. If p, d or f levels of Hg form a band edge, spin–orbit coupling mixes them, which can brighten a weak or forbidden transition, though not one that parity forbids.", "Spin–orbit coupling, which is left out, may change the gap and this spectrum.", "The onsets share the error of HSE06's gap. In our one test on a magnet of a 4d or 5d metal HSE06's gap was about 2 eV wider than the measured one, and in 44 magnetic insulators of 3d metals it missed by 0.7 eV on average.", "The remaining notes are on the crystal's structure and ground state.", "Without a U, the gap in r²SCAN+rVV10 of a compound with moments on an open d shell can be several times too narrow.", "r²SCAN+rVV10 can choose the wrong magnetic order, or give one to a crystal that really has none."], "structure": {"cell": {"a": 11.59, "b": 7.85, "c": 6.358, "beta": 90.3}, "sites": [["Hg", "4g", 0, 0.2788, 0], ["Tc", "2c", 0, 0, 0.5], ["Cl", "4i", 0.1194, 0, 0.8039], ["Cl", "4i", 0.3616, 0, 0.152], ["Cl", "8j", 0.118, 0.2126, 0.3522]], "relaxed_in": "r²SCAN+rVV10", "starting_structure": "a calculated one from the Alexandria database"}, "values": {"refractive_index_at_long_wavelengths": 2.08, "electronic_permittivity": 4.33, "refractive_index_at_589_nm": 2.21, "refractive_index_at_589_nm_by_polarisation": {"at 11° from a": 2.14, "along b": 2.22, "at 10° from c": 2.28}, "birefringence_at_long_wavelengths": 0.104, "birefringence_at_589_nm": 0.143, "abbe_number": null, "onset_of_direct_absorption_at_1_per_μm_eV": 2.63, "onset_above_band_gap_eV": 0.03, "onset_of_direct_absorption_at_10_per_μm_eV": 3.13, "direct_absorption_at_589_nm_per_μm": 0, "efficiency_of_an_ideal_solar_cell_0.5_μm_thick_by_direct_absorption_percent": 9.2}, "ground_state": {"method": "r²SCAN+rVV10", "program": "dft", "energy_above_hull_meV_per_atom": 29, "magnetic_order": "antiferromagnetic"}, "notes_on_the_results": {"notes": ["Every transition is moved up by 1.04 eV, which makes the least direct gap 2.63 eV, as in HSE06. The band gap in HSE06 is 2.60 eV, and without phonons nothing is absorbed between the two.", "The transition across r²SCAN+rVV10's least direct gap is weak: its Kane energy 2|p|²/m is 0.03 eV, as a mean over polarisations. No transition at that point up to 3.0 eV higher has a mean Kane energy of 1 eV.", "The polarisations' onsets lie close together: their spread, from where one reaches 1 per μm to where all do, is 0.06 eV.", "Up to 10 eV, the mean ε₂, smoothed by 0.1 eV, has 5 peaks, of which the lowest in energy and the most prominent are 2.9 at 3.4 eV, 3.5 at 4.8 eV, 4.7 at 6.2 eV and 3.0 at 7.5 eV.", "The mean index rises by 0.1706 from 656 to 486 nm, for an Abbe number of 7.1, which doesn't count, since the crystal absorbs at or near those wavelengths.", "Sunlight (AM1.5G) offers 5.0 mA/cm² above the band gap of 2.60 eV, of which a film 500 nm thick on a mirror, with no reflection at its front, absorbs 4.4. With only the radiative loss of a perfect absorber with that gap, a film's efficiency would be 9.2%."]}, "run_times": {"this_property": ["HSE06 single point with band energies (22 atoms, 16 k-points, bands at 7 k-points, spin-polarised): 2.3 min on 16 vCPUs (Intel Xeon).", "r²SCAN+rVV10 single point with independent-particle optics (22 atoms, 75 k-points, 225 bands, k·p interpolation between the k-points, spin-polarised): 2.4 min on 16 vCPUs (Intel Xeon).", "r²SCAN+rVV10 single point with independent-particle optics (22 atoms, 75 k-points, 1 k-point for the optics, 49 empty bands, spin-polarised): 75 s on 16 vCPUs (Intel Xeon).", "Together these used 96 vCPU-minutes."]}}